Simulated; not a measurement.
{"material": "Pt₃In on ZnO(000-1)", "family": "contacts to zinc oxide and gallium oxide", "design": {"semiconductor": "ZnO", "face": "(000-1)", "contact": "Pt3In"}, "name": "Pt₃In on ZnO(000-1)", "semiconductor": "ZnO", "semiconductor_face": "(000-1)", "contact": "Pt3In", "contact_structure": "relaxed from COD 9009698", "contact_space_group": "Pm-3m", "spin": "none, so any magnetic order is left out", "terminating_element": null, "segregated_element": null, "method": "Periodic cells of alternating semiconductor and contact, each with two interfaces and its own orientation of the contact, which takes the strain. The learned potential PET-MAD chose each cell's endings and arrangement. Our DFT code then relaxed all but the semiconductor's middle in r²SCAN (PAW, 480 eV). A barrier joins r²SCAN's Fermi level to the bulk's HSE06 band edges through the electrostatic potential in that middle, with spin–orbit coupling in the valence edge. It is the named face's, and the interface energy is the mean of that face's and the opposite one's. The interface energy is against the bulk semiconductor and the strained contact, whose strain energy is the learned potential's, at the chemical potentials given, which are in the middle of any range that is left free, and against the pure element for any added atoms. That with no reservoir has each cell at the potentials that favour it least, of those that the two crystals allow. A relaxation has settled once its forces are under 0.12 eV/Å and the next step promises under 0.03 eV, or once they are under 0.35 eV/Å and two steps have gained under 0.03 eV.", "check_against_measurements": {"summary": "This method failed its comparison with measurements on such contacts. Against published electron barriers of 28 contacts on ZnO and β-Ga₂O₃, it was 0.57 eV off (root mean square), and 0.28 eV too low on average. The difference between two contacts was 0.75 eV off, which is worse than the 0.25 eV of predicting none, as it makes barriers vary with the metal far more than measured ones do. Compounds and interface energies are unchecked. That comparison came before the search was made to favour stoichiometric faces, and a rerun of most of its cases was still worse than predicting none. The calculated gaps of ZnO and β-Ga₂O₃ are only 2.50 and 4.19 eV, against a measured 3.35 (as quoted in Allen's thesis, University of Canterbury, 2008) and 4.88 (as quoted by Mock et al., Physical Review B 96, 245205, 2017), so hole barriers are probably too low. So these values are this method's, and aren't known to be a real contact's.", "properties": {}}, "notes": ["with one cell, the barrier is that of the arrangement found, and another search could give a different one", "on this polar face the barrier is rough, as the potential's slope in the semiconductor's middle is followed in a straight line to the face", "every interface is clean and at 0 K; the search lets the outer 3 to 4 Å of each crystal mix, which for a reactive metal can take up most or all of the contact, as that may be only 11 Å thick", "the search is short and can miss the lowest arrangement, and the barriers have no image lowering or band bending", "the k-mesh is shifted to leave out the zone's centre, so states at a band's very edge aren't sampled; a negative barrier means that the Fermi level lies in the band, and its size is rough", "VASP supplied the band edges' small steps from the k-mesh to the true extrema, and the spin–orbit shift", "in choosing the cells, any more or less O than a stoichiometric face has was priced at whichever end of the semiconductor's range of chemical potentials favours it least", "the search could add or remove outer atoms, so the element that meets the contact needn't be the one that usually ends this face"], "caution": "Some of these results are doubtful; see the notes after them.", "electron_barrier_eV": 0.05, "hole_barrier_eV": 2.45, "hse06_band_gap_eV": 2.5, "interface_energy_J_per_m2": 0.83, "interface_energy_with_no_reservoir_J_per_m2": 1.34, "values_are": "means over the cells", "cells_without_a_result": 0, "barrier_standard_error_eV": 0.27, "barrier_standard_error_is": "from the 0.27 eV by which such a contact's cells usually scatter", "chemical_potentials_against_the_elements_eV": {"Zn": -1.64, "O": -1.64, "Pt": -0.29, "In": -0.87}, "cells": [{"contact_face": "(111)", "contact_strains_percent": [-1.2, -1.2], "area_angstrom2": 27.3, "formula": "In7O27Pt15Zn27", "electron_barrier_eV": 0.05, "hole_barrier_eV": 2.45, "interface_energy_J_per_m2": 0.83, "rough_electron_barrier_at_the_opposite_face_eV": 0.78, "k_mesh": [6, 6, 1], "largest_force_eV_per_angstrom": 0.088, "relaxation_settled": true, "thickest_mixed_layer_angstrom": 0.0, "contact_atoms": 22, "contact_atoms_over_3.6_angstrom_from_the_semiconductors": 16, "structure_from_the_learned_potential": {"lattice_angstrom": [[4.858, 2.805, 0.0], [-4.858, 2.805, 0.0], [3.233, 0.003, 37.692]], "species": ["In", "Pt", "Pt", "Pt", "Pt", "Pt", "Pt", "In", "Zn", "Zn", "Zn", "O", "O", "O", "Zn", "Zn", "Zn", "O", "O", "O", "Zn", "Zn", "Zn", "O", "O", "O", "Zn", "Zn", "Zn", "O", "O", "O", "Zn", "Zn", "Zn", "O", "O", "O", "Zn", "Zn", "Zn", "O", "O", "O", "Zn", "Zn", "Zn", "O", "O", "O", "Zn", "Zn", "Zn", "O", "O", "O", "Zn", "Zn", "Zn", "O", "O", "O", "In", "In", "Pt", "Pt", "Pt", "In", "Pt", "In", "Pt", "Pt", "Pt", "In", "Pt", "Pt"], "cartesian_positions_angstrom": [[3.239, 3.721, -15.579], [0.804, 2.319, -15.612], [0.812, 5.115, -15.612], [-1.613, 3.725, -15.611], [0.003, 0.911, -13.234], [2.423, 2.32, -13.23], [-2.425, 2.322, -13.228], [-0.002, 3.725, -13.221], [1.672, 2.801, -10.787], [-0.007, 0.056, -10.786], [-1.657, 2.782, -10.788], [0.002, 3.748, -10.203], [1.621, 0.946, -10.092], [-1.616, 0.946, -10.058], [0.001, 3.745, -8.19], [1.621, 0.941, -8.113], [-1.618, 0.941, -8.091], [-1.605, 2.823, -7.514], [1.605, 2.816, -7.515], [0.006, 5.599, -7.515], [-1.615, 2.812, -5.532], [0.002, -0.003, -5.533], [1.614, 2.809, -5.533], [1.62, 0.938, -4.91], [-1.619, 0.938, -4.912], [0.0, 3.743, -4.902], [1.619, 0.935, -2.929], [-1.619, 0.935, -2.929], [0.0, 3.74, -2.929], [-1.619, 2.805, -2.296], [0.0, 0.0, -2.296], [1.619, 2.805, -2.296], [-1.619, 2.805, -0.316], [0.0, 0.0, -0.316], [1.619, 2.805, -0.316], [1.619, 0.935, 0.316], [-1.619, 0.935, 0.316], [0.0, 3.74, 0.316], [1.619, 0.935, 2.296], [-1.619, 0.935, 2.296], [0.0, 3.74, 2.296], [-1.619, 2.805, 2.929], [0.0, 0.0, 2.929], [1.619, 2.805, 2.929], [-1.62, 2.801, 4.898], [-0.001, -0.005, 4.898], [1.617, 2.801, 4.898], [1.618, 0.932, 5.54], [-1.62, 0.932, 5.538], [-0.001, 3.736, 5.542], [3.237, 3.732, 7.504], [-0.002, 3.732, 7.51], [-3.24, 3.732, 7.507], [-0.007, 5.602, 8.155], [1.62, 2.803, 8.155], [-1.617, 2.794, 8.154], [1.623, 2.721, 10.114], [-4.798, 2.834, 10.115], [-1.687, 2.826, 10.114], [-3.24, 3.73, 10.777], [-0.002, 3.73, 10.743], [3.238, 3.729, 10.779], [-0.008, 3.726, 12.854], [3.235, 3.728, 12.889], [1.592, 3.735, 15.01], [-0.807, 5.112, 15.012], [-0.801, 2.342, 15.014], [-3.244, 3.73, 15.085], [0.803, 5.13, 17.403], [3.234, 3.73, 17.394], [-1.623, 3.727, 17.405], [0.808, 2.326, 17.406], [2.424, 2.32, 19.745], [-0.006, 3.728, 19.752], [-0.004, 0.925, 19.745], [-2.438, 2.323, 19.746]]}, "structure_relaxed_in_r2scan": {"lattice_angstrom": [[4.858, 2.805, 0.0], [-4.858, 2.805, 0.0], [3.244, -0.0, 37.694]], "species": ["In", "Pt", "Pt", "Pt", "Pt", "Pt", "Pt", "In", "Zn", "Zn", "Zn", "O", "O", "O", "Zn", "Zn", "Zn", "O", "O", "O", "Zn", "Zn", "Zn", "O", "O", "O", "Zn", "Zn", "Zn", "O", "O", "O", "Zn", "Zn", "Zn", "O", "O", "O", "Zn", "Zn", "Zn", "O", "O", "O", "Zn", "Zn", "Zn", "O", "O", "O", "Zn", "Zn", "Zn", "O", "O", "O", "Zn", "Zn", "Zn", "O", "O", "O", "In", "In", "Pt", "Pt", "Pt", "In", "Pt", "In", "Pt", "Pt", "Pt", "In", "Pt", "Pt"], "cartesian_positions_angstrom": [[3.232, 3.725, -15.601], [0.798, 2.326, -15.615], [0.806, 5.119, -15.614], [-1.628, 3.727, -15.612], [-0.005, 0.904, -13.248], [2.418, 2.351, -13.249], [-2.403, 2.335, -13.243], [-0.001, 3.73, -13.214], [1.686, 2.788, -10.802], [-0.013, 0.065, -10.807], [-1.659, 2.763, -10.803], [0.006, 3.742, -10.215], [1.624, 0.937, -10.092], [-1.616, 0.938, -10.041], [0.003, 3.743, -8.214], [1.622, 0.938, -8.127], [-1.617, 0.938, -8.093], [-1.602, 2.825, -7.508], [1.6, 2.813, -7.508], [0.01, 5.592, -7.508], [-1.613, 2.813, -5.538], [0.003, -0.005, -5.538], [1.613, 2.809, -5.538], [1.62, 0.937, -4.902], [-1.618, 0.937, -4.906], [0.001, 3.742, -4.892], [1.619, 0.935, -2.929], [-1.619, 0.935, -2.929], [0.0, 3.74, -2.929], [-1.619, 2.805, -2.296], [0.0, 0.0, -2.296], [1.619, 2.805, -2.296], [-1.619, 2.805, -0.316], [0.0, 0.0, -0.316], [1.619, 2.805, -0.316], [1.619, 0.935, 0.316], [-1.619, 0.935, 0.316], [0.0, 3.74, 0.316], [1.619, 0.935, 2.296], [-1.619, 0.935, 2.296], [0.0, 3.74, 2.296], [-1.619, 2.805, 2.929], [0.0, 0.0, 2.929], [1.619, 2.805, 2.929], [-1.62, 2.802, 4.904], [0.0, -0.006, 4.904], [1.616, 2.8, 4.904], [1.618, 0.93, 5.535], [-1.62, 0.93, 5.527], [-0.001, 3.735, 5.539], [3.237, 3.731, 7.501], [-0.002, 3.731, 7.518], [-3.24, 3.731, 7.511], [-0.008, 5.603, 8.139], [1.623, 2.8, 8.139], [-1.62, 2.789, 8.139], [1.622, 2.727, 10.113], [-4.804, 2.829, 10.113], [-1.681, 2.822, 10.112], [-3.24, 3.728, 10.757], [-0.002, 3.728, 10.703], [3.238, 3.727, 10.778], [-0.009, 3.724, 12.842], [3.235, 3.724, 12.894], [1.593, 3.724, 15.0], [-0.802, 5.106, 15.008], [-0.801, 2.34, 15.008], [-3.24, 3.723, 15.101], [0.793, 5.121, 17.413], [3.228, 3.723, 17.377], [-1.622, 3.718, 17.42], [0.8, 2.329, 17.412], [2.424, 2.321, 19.744], [-0.01, 3.725, 19.76], [-0.008, 0.926, 19.74], [-2.445, 2.319, 19.748]]}}], "notes_on_the_results": {"notes": ["at electron barriers under 0.37 eV the Fermi level is inside r²SCAN's own conduction band, whose electrons may hold the barrier up", "the search could add or remove atoms at the chemical potentials given, as if from a reservoir, and the interface energy includes what that gained; had the two crystals been their only source, with pure elements left over, the same cells would give 1.34 J/m², or less if those elements reacted in turn"]}, "run_times": ["structure search with the learned potential PET-MAD, 2 runs (76 to 131 atoms): 225 to 490 s each on 16 vCPUs (AMD EPYC, Intel Xeon).", "r²SCAN relaxation in our DFT code (76 atoms): 96 s on 16 vCPUs (Intel Xeon).", "r²SCAN single point in our DFT code (76 atoms): 403 s on 16 vCPUs (Intel Xeon)."]}